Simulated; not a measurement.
{"formula": "Ga2Sn2S5", "space_group": "Pna2_1", "property": "refractive index and optical absorption", "method": {"name": "r²SCAN by independent particles, moved to HSE06's gap, without excitons, local fields, phonons or spin–orbit coupling", "program": "dft", "known_error": "In our tests on 54 crystals with direct gaps over 1.2 eV, it missed the refractive index measured below the gap by 3% on average, while Abbe numbers were about a quarter too high, and absorption near the edge was often only half the measured."}, "notes": ["The onsets share the error of HSE06's gap. In our tests on 150 semiconductors to which it gave 1 to 4 eV, HSE06 missed the measured gap by 0.3 eV on average, and was up to about 1 eV too narrow in ionic ones.", "Coordinates of k are in the reciprocal axes of the conventional cell.", "The remaining notes are on the crystal's structure and ground state.", "The gap in r²SCAN is typically 20 to 30% too narrow, by our tests."], "values": {"refractive_index_at_long_wavelengths": 2.71, "electronic_permittivity": 7.35, "refractive_index_at_589_nm": 3.05, "refractive_index_at_589_nm_by_polarisation": {"along a": 2.89, "along b": 3.04, "along c": 3.2}, "birefringence_at_long_wavelengths": 0.145, "birefringence_at_589_nm": 0.311, "abbe_number": null, "onset_of_direct_absorption_at_1_per_μm_eV": 2.42, "onset_above_band_gap_eV": 0.09, "onset_of_direct_absorption_at_10_per_μm_eV": 2.65, "direct_absorption_at_589_nm_per_μm": 0, "efficiency_of_an_ideal_solar_cell_0.5_μm_thick_by_direct_absorption_percent": 13.5}, "structure": {"cell": {"a": 12.554, "b": 6.328, "c": 10.973}, "sites": [["Ga", "4a", 0.1815, 0.1546, 0], ["Ga", "4a", 0.2307, 0.6471, 0.1663], ["Sn", "4a", 0.0215, 0.4469, 0.5256], ["Sn", "4a", 0.0377, 0.0496, 0.297], ["S", "4a", 0.0059, 0.1438, 0.0588], ["S", "4a", 0.0597, 0.6469, 0.2416], ["S", "4a", 0.1736, 0.9802, 0.8157], ["S", "4a", 0.2131, 0.4904, 0.6424], ["S", "4a", 0.228, 0.4956, 0.9799]], "relaxed_in": "r²SCAN", "starting_structure": "a measured one from the Crystallography Open Database"}, "ground_state": {"method": "r²SCAN", "program": "dft", "energy_above_hull_meV_per_atom": 0, "magnetic_order": "none"}, "notes_on_the_results": {"notes": ["Every transition is moved up by 0.35 eV, which makes the least direct gap 2.40 eV, as in HSE06. The band gap in HSE06 is 2.33 eV, and without phonons nothing is absorbed between the two.", "The transition across r²SCAN's least direct gap, at a point near k = (0, 0.27, 0), is allowed: its Kane energy 2|p|²/m is 1.11 eV, as a mean over polarisations (0.00 along a, 3.3 along b and 0.03 along c).", "Some polarisation reaches 1 per μm at 2.40 eV, and at 2.62 eV all of them do, a spread of 0.22 eV. By axis, it is first reached at 2.62 eV along a, 2.40 eV along b and 2.46 eV along c.", "Up to 9 eV, the mean ε₂, smoothed, has a peak of 10 at 5.1 eV.", "The mean index rises by 0.5004 from 656 to 486 nm, for an Abbe number of 4.1, which doesn't count, since the crystal absorbs at or near those wavelengths.", "Sunlight (AM1.5G) offers 8.5 mA/cm² above the band gap of 2.33 eV, of which a film 500 nm thick on a mirror, with no reflection at its front, absorbs 7.2 by direct transitions. With only the radiative loss of a perfect absorber with that gap, a film's efficiency would be 13.5%.", "Spin–orbit coupling, which is left out, narrows the band gap by 0.06 eV, but hardly changes the least direct one."]}, "run_times": {"this_property": ["HSE06 single point with band energies (36 atoms, 8 k-points, bands at 7 k-points): 1.7 min on 32 vCPUs (AMD EPYC).", "r²SCAN single point with independent-particle optics, 2 runs (36 atoms, 24 k-points): 38 s (1 k-point for the optics, 62 empty bands) and 25 min (159 empty bands) on 16 vCPUs.", "Together these used 7.8 vCPU-hours."]}}